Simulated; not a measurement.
{"series": "Ions by the loss of Me from MMe3(dmae), in the gas", "what_changes": "the central atom, M", "about": "These values are gathered from the members' own records, and the series may have further members that aren't given here. A pair of members is compared in the methods that have both. The methods disagree on it if two put it in opposite orders, each by more than any stated margin, and it's otherwise too close to tell if one is within that margin. Signs are counted likewise. A percentage is null where the mean size is within the margin. Agreement between methods doesn't show that they're right.", "quantities": [{"quantity": "the threshold at 0 K of dissociative attachment, with the electron on what is lost, in eV", "methods_and_checks": ["A threshold is the least energy that an electron has to bring for the parts at rest, with no barrier or resonance calculated, and a negative one means that the step gives out energy. Single points in PySCF, in a triple-zeta basis with diffuse functions (quadruple zeta for CCSD(T)), on ωB97X-D3(BJ) structures, with a shared spin–orbit shift and, unless the value is vertical, zero-point energy. A member may never have been made. Each ion has the lowest form that any start reached. Other isomers weren't searched for, and may lie lower. Thresholds of attachment aren't checked against measurements."], "members": [{"member": "e⁻ + SiMe3(dmae) → SiMe2(dmae) + CH3⁻", "ωB97M-V": 3.97, "PBE0-D3(BJ)": 3.84, "r²SCAN-D4": 3.72, "B2GP-PLYP-D3(BJ)": 3.89}, {"member": "e⁻ + GeMe3(dmae) → GeMe2(dmae) + CH3⁻", "ωB97M-V": 3.28, "PBE0-D3(BJ)": 3.28, "r²SCAN-D4": 3.13, "B2GP-PLYP-D3(BJ)": 3.32}, {"member": "e⁻ + SnMe3(dmae) → SnMe2(dmae) + CH3⁻", "ωB97M-V": 2.77, "PBE0-D3(BJ)": 2.75, "r²SCAN-D4": 2.58, "B2GP-PLYP-D3(BJ)": 2.77}], "agreement": {"margin": 0.05, "all methods": {"on_each_member's_sign": {"agree": 3, "disagree": 0}, "on_each_pair's_order": {"agree": 3, "disagree": 0}}, "PBE0-D3(BJ) against ωB97M-V": {"on_each_member's_sign": {"agree": 3, "disagree": 0}, "on_each_pair's_order": {"agree": 3, "disagree": 0}, "mean_difference": -0.05, "mean_absolute_difference_as_percent_of_the_mean_size": 1.5, "mean_absolute_difference_in_changes_between_members_as_percent_of_their_mean_size": 10.8}, "r²SCAN-D4 against ωB97M-V": {"on_each_member's_sign": {"agree": 3, "disagree": 0}, "on_each_pair's_order": {"agree": 3, "disagree": 0}, "mean_difference": -0.197, "mean_absolute_difference_as_percent_of_the_mean_size": 5.9, "mean_absolute_difference_in_changes_between_members_as_percent_of_their_mean_size": 8.3}, "B2GP-PLYP-D3(BJ) against ωB97M-V": {"on_each_member's_sign": {"agree": 3, "disagree": 0}, "on_each_pair's_order": {"agree": 3, "disagree": 0}, "mean_difference": -0.0133, "mean_absolute_difference_as_percent_of_the_mean_size": 1.2, "mean_absolute_difference_in_changes_between_members_as_percent_of_their_mean_size": 10.0}}}, {"quantity": "the threshold at 0 K of dissociative ionisation, in eV", "methods_and_checks": ["A threshold is the least energy that an electron has to bring for the parts at rest, with no barrier or resonance calculated, and a negative one means that the step gives out energy. Single points in PySCF, in a triple-zeta basis with diffuse functions (quadruple zeta for CCSD(T)), on ωB97X-D3(BJ) structures, with a shared spin–orbit shift and, unless the value is vertical, zero-point energy. A member may never have been made. Each ion has the lowest form that any start reached. Other isomers weren't searched for, and may lie lower. The check that follows covers only the members that are marked as within it. On 16 measured thresholds of dissociative ionisation (of halomethanes, three hydrides and three carbonyls), ωB97M-V is off by a mean of 0.25 eV (2.1%), which passes the limit of 3% that was set beforehand, as do its trends."], "members": [{"member": "e⁻ + SiMe3(dmae) → SiMe2(dmae)⁺ (rearranged) + CH3 + 2 e⁻", "note": "SiMe2(dmae)⁺ has 1 new Si–N contact at a bonding distance (1.90 Å). So this value isn't comparable with an intact ion's.", "ωB97M-V": 7.72, "PBE0-D3(BJ)": 7.66, "r²SCAN-D4": 7.56, "B2GP-PLYP-D3(BJ)": 7.6}, {"member": "e⁻ + GeMe3(dmae) → GeMe2(dmae)⁺ (rearranged) + CH3 + 2 e⁻", "note": "GeMe2(dmae)⁺ has 1 new Ge–N contact at a bonding distance (2.01 Å). So this value isn't comparable with an intact ion's.", "ωB97M-V": 7.78, "PBE0-D3(BJ)": 7.69, "r²SCAN-D4": 7.59, "B2GP-PLYP-D3(BJ)": 7.64}, {"member": "e⁻ + SnMe3(dmae) → SnMe2(dmae)⁺ + CH3 + 2 e⁻", "ωB97M-V": 7.76, "PBE0-D3(BJ)": 7.64, "r²SCAN-D4": 7.54, "B2GP-PLYP-D3(BJ)": 7.6}], "agreement": {"margin": 0.05, "all methods": {"on_each_member's_sign": {"agree": 3, "disagree": 0}, "on_each_pair's_order": {"agree": 0, "disagree": 0, "too_close_to_tell": 3}}, "PBE0-D3(BJ) against ωB97M-V": {"on_each_member's_sign": {"agree": 3, "disagree": 0}, "on_each_pair's_order": {"agree": 0, "disagree": 0, "too_close_to_tell": 3}, "mean_difference": -0.09, "mean_absolute_difference_as_percent_of_the_mean_size": 1.2, "mean_absolute_difference_in_changes_between_members_as_percent_of_their_mean_size": null}, "r²SCAN-D4 against ωB97M-V": {"on_each_member's_sign": {"agree": 3, "disagree": 0}, "on_each_pair's_order": {"agree": 0, "disagree": 0, "too_close_to_tell": 3}, "mean_difference": -0.19, "mean_absolute_difference_as_percent_of_the_mean_size": 2.5, "mean_absolute_difference_in_changes_between_members_as_percent_of_their_mean_size": null}, "B2GP-PLYP-D3(BJ) against ωB97M-V": {"on_each_member's_sign": {"agree": 3, "disagree": 0}, "on_each_pair's_order": {"agree": 0, "disagree": 0, "too_close_to_tell": 3}, "mean_difference": -0.14, "mean_absolute_difference_as_percent_of_the_mean_size": 1.8, "mean_absolute_difference_in_changes_between_members_as_percent_of_their_mean_size": null}}}, {"quantity": "the threshold at 0 K of dissociative attachment, with the electron on what remains, in eV", "methods_and_checks": ["A threshold is the least energy that an electron has to bring for the parts at rest, with no barrier or resonance calculated, and a negative one means that the step gives out energy. Single points in PySCF, in a triple-zeta basis with diffuse functions (quadruple zeta for CCSD(T)), on ωB97X-D3(BJ) structures, with a shared spin–orbit shift and, unless the value is vertical, zero-point energy. A member may never have been made. Each ion has the lowest form that any start reached. Other isomers weren't searched for, and may lie lower. Thresholds of attachment aren't checked against measurements."], "members": [{"member": "e⁻ + SiMe3(dmae) → SiMe2(dmae)⁻ + CH3", "ωB97M-V": 2.99, "PBE0-D3(BJ)": 2.96, "r²SCAN-D4": 2.82, "B2GP-PLYP-D3(BJ)": 2.99}, {"member": "e⁻ + GeMe3(dmae) → GeMe2(dmae)⁻ + CH3", "ωB97M-V": 1.8, "PBE0-D3(BJ)": 1.81, "r²SCAN-D4": 1.59, "B2GP-PLYP-D3(BJ)": 1.83}, {"member": "e⁻ + SnMe3(dmae) → SnMe2(dmae)⁻ (rearranged) + CH3", "note": "SnMe2(dmae)⁻ has 1 stretched or broken Sn–N bond (4.99 Å). So this value isn't comparable with an intact ion's.", "ωB97M-V": 1.06, "PBE0-D3(BJ)": 1.02, "r²SCAN-D4": 0.78, "B2GP-PLYP-D3(BJ)": 0.99}], "agreement": {"margin": 0.05, "all methods": {"on_each_member's_sign": {"agree": 3, "disagree": 0}, "on_each_pair's_order": {"agree": 3, "disagree": 0}}, "PBE0-D3(BJ) against ωB97M-V": {"on_each_member's_sign": {"agree": 3, "disagree": 0}, "on_each_pair's_order": {"agree": 3, "disagree": 0}, "mean_difference": -0.02, "mean_absolute_difference_as_percent_of_the_mean_size": 1.4, "mean_absolute_difference_in_changes_between_members_as_percent_of_their_mean_size": 2.6}, "r²SCAN-D4 against ωB97M-V": {"on_each_member's_sign": {"agree": 3, "disagree": 0}, "on_each_pair's_order": {"agree": 3, "disagree": 0}, "mean_difference": -0.22, "mean_absolute_difference_as_percent_of_the_mean_size": 11.3, "mean_absolute_difference_in_changes_between_members_as_percent_of_their_mean_size": 5.7}, "B2GP-PLYP-D3(BJ) against ωB97M-V": {"on_each_member's_sign": {"agree": 3, "disagree": 0}, "on_each_pair's_order": {"agree": 3, "disagree": 0}, "mean_difference": -0.0133, "mean_absolute_difference_as_percent_of_the_mean_size": 1.7, "mean_absolute_difference_in_changes_between_members_as_percent_of_their_mean_size": 5.2}}}]}